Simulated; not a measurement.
{"formula": "ErNiSi3", "space_group": "Cmmm", "property": "orbital make-up of the electronic states", "method": {"name": "r²SCAN, with Löwdin's projections of the states", "program": "our DFT code", "known_error": "In our tests on 61 crystals, our DFT code and VASP agreed within 0.05 eV on a centre and 1 point on a share nine times in ten, but another choice of orbitals often changes a share by 10 to 60% of itself, and typically moves a centre by 0.1 eV, or by 0.3 for an early metal's d and 0.7 for a metal's p."}, "notes": ["Our DFT code projects the states on free atoms' orbitals, made orthogonal by Löwdin's method, and our own script averages over energy, so counts and shares are approximate.", "A shell's centre is the mean energy of the middle 80% of its filled states, over all its element's atoms, and its marks are the means around their 10% and 90% points. Its count includes its share of the bonds, so a formally empty shell has one too.", "Energies are from the Fermi level, and states are counted down to −12 eV, or −17 for Er 5d and Si 3p. A shell may have gaps between its marks, so its centre is a mean and needn't be a level. Weight in a distant band can pull a mark far out, and the centre too.", "Densities of states are of both spins, and are converged to about 5%, except beside narrow peaks and in dips. Those at the Fermi level are averaged over about 0.1 eV, so beside a steep edge they take in its tail.", "The rest of the states lies in shells that aren't named, such as most elements' outer s, or in no orbital, as between the atoms. Most metals' empty p shells aren't projected on, so their neighbours' counts and shares take in part of that weight.", "The d shell of Er is wide enough to take in part of the neighbours' states, so its weight in the filled states and at the Fermi level can be too high.", "The remaining notes are on the crystal's structure and ground state.", "Er is calculated as trivalent, with its 4f electrons held in the core, so their moment and levels are left out. Its PAW file is pslibrary's, regenerated with an added f projector that was set by agreement with VASP."], "structure": {"cell": {"a": 3.899, "b": 20.847, "c": 3.918}, "sites": [["Er", "4i", 0, 0.1688, 0], ["Ni", "4j", 0, 0.3894, 0.5], ["Si", "4i", 0, 0.4436, 0], ["Si", "4j", 0, 0.0565, 0.5], ["Si", "4j", 0, 0.2822, 0.5]], "relaxed_in": "r²SCAN", "starting_structure": "a measured one from the Crystallography Open Database"}, "values": {"filled_shells": {"Er 5d": {"electrons_per_atom": 2.4, "centre_eV": -3.11, "lower_mark_eV": -8.4, "upper_mark_eV": -0.5}, "Ni 3d": {"electrons_per_atom": 8.9, "centre_eV": -2.96, "lower_mark_eV": -4.5, "upper_mark_eV": -1.4}, "Si 3p": {"electrons_per_atom": 2.9, "centre_eV": -3.98, "lower_mark_eV": -8.5, "upper_mark_eV": -1.2}}, "states_at_the_fermi_level_per_eV_per_atom": 0.24, "mean_states_per_eV_per_atom_in_ranges_from_the_fermi_level": {"−1.5 to 0 eV": 0.42, "−0.3 to 0 eV": 0.24, "0 to 0.3 eV": 0.19, "0 to 1.5 eV": 0.2}, "shares_at_the_fermi_level_percent": {"Er 5d": 36, "Si 3p": 35, "Ni 3d": 19, "the rest": 10}, "states_at_the_fermi_level_per_eV_per_atom_of_its_element": {"Er 5d": 0.42, "Ni 3d": 0.22, "Si 3p": 0.14}}, "ground_state": {"method": "r²SCAN", "program": "our DFT code", "energy_above_hull_meV_per_atom": 0, "magnetic_order_without_4f_moments": "none"}, "notes_on_the_results": {"notes": ["Within 1.5 eV of the Fermi level the density of states, per eV and atom and averaged over about 0.1 eV, is highest (0.64) at −1.30 eV. Within 1.5 eV of the Fermi level it is lowest (0.14) at +0.75 eV."]}, "run_times": {"this_property": ["Our DFT code, r²SCAN single point with density of states (10 atoms, 9×9×9 k-mesh, 17×17×17 k-mesh for the density of states): 43 s on 16 vCPUs (AMD EPYC)."]}}